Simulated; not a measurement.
{"formula": "K3Na(SeO4)2", "space_group": "C2/c", "property": "dielectric response", "method": {"name": "r²SCAN perturbation theory, at 0 K", "program": "dft", "known_error": "In our tests against measurements, in r²SCAN, electronic permittivities of main-group and closed-shell compounds were typically 4% too high (65 crystals), and static ones under 20 were 4% off (85, mostly measured at room temperature)."}, "notes": ["The indices and the reflectance, at normal incidence, hold well below the gap and above the vibrations, and the polarisability is by Clausius and Mossotti's relation. A single permittivity is a mean over directions, and the single index and the reflectance follow from the mean electronic permittivity. The principal indices are listed lowest first, and the birefringence is their spread.", "Tensors have x along a and y in the plane of a and b, and a Born tensor is that of the atom at its site's listed position, with a row for each direction of the field. An element's sites are numbered in the structure's order.", "The listed frequencies are harmonic, at Γ and transverse, with each degenerate set given once. Stability away from Γ wasn't calculated.", "The remaining notes are on the crystal's structure and ground state.", "The gap in r²SCAN is typically 20 to 30% too narrow, by our tests."], "values": {"static_permittivity": 6.61, "electronic_permittivity": 2.42, "ionic_permittivity": 4.18, "refractive_index": 1.56, "principal_refractive_indices": [1.551, 1.554, 1.565], "birefringence": 0.014, "reflectance_below_the_gap": 0.047, "electronic_polarisability_Å3_per_formula_unit": 17.0, "static_permittivity_tensor": [[7.77, 0, -0.11], [0, 6.42, 0], [-0.11, 0, 5.62]], "electronic_permittivity_tensor": [[2.41, 0, 0], [0, 2.42, 0], [0, 0, 2.45]], "born_charges_e": [{"site": "K1", "mean": 1.19, "tensor": [[1.24, 0, 0.02], [0, 1.28, 0], [0.02, 0, 1.05]]}, {"site": "K2", "mean": 1.18, "tensor": [[1.12, 0, 0], [0, 1.12, 0.01], [0, 0.06, 1.29]]}, {"site": "Na", "mean": 1.28, "tensor": [[1.3, -0.01, -0.01], [-0.01, 1.3, -0.06], [0.02, 0.07, 1.25]]}, {"site": "Se", "mean": 3.02, "tensor": [[2.98, -0.06, 0.01], [-0.05, 2.99, -0.01], [0, 0.01, 3.1]]}, {"site": "O1", "mean": -1.36, "tensor": [[-1.28, -0.36, 0.09], [-0.36, -1.73, 0.16], [0.09, 0.12, -1.08]]}, {"site": "O2", "mean": -1.4, "tensor": [[-1.3, -0.32, 0.21], [-0.31, -1.58, 0.33], [0.19, 0.33, -1.33]]}, {"site": "O3", "mean": -1.28, "tensor": [[-0.95, -0.03, 0.03], [-0.03, -0.99, -0.2], [0.03, -0.17, -1.9]]}, {"site": "O4", "mean": -1.39, "tensor": [[-1.84, 0.06, -0.36], [0.07, -1.1, 0.03], [-0.33, -0.01, -1.23]]}], "infrared_active_frequencies_cm-1": [42, 47, 62, 88, 92, 96, 102, 109, 111, 112, 122, 129, 130, 131, 133, 144, 159, 167, 182, 182, 197, 198, 210, 226, 322, 323, 330, 332, 396, 399, 400, 404, 407, 436, 846, 851, 853, 853, 860, 863, 912, 922], "permittivity_that_each_adds": [0.0, 0.05, 0.49, 0.11, 0.32, 0.08, 0.03, 0.02, 0.04, 0.0, 0.04, 0.59, 0.0, 0.03, 0.57, 0.24, 0.02, 0.21, 0.09, 0.2, 0.14, 0.07, 0.21, 0.0, 0.0, 0.0, 0.0, 0.0, 0.11, 0.09, 0.13, 0.02, 0.01, 0.0, 0.02, 0.0, 0.04, 0.04, 0.05, 0.05, 0.06, 0.0], "other_optical_frequencies_cm-1": [31, 35, 60, 60, 64, 71, 91, 93, 98, 100, 106, 111, 125, 126, 132, 132, 134, 139, 151, 170, 170, 327, 328, 334, 336, 398, 401, 405, 408, 427, 431, 846, 846, 850, 851, 855, 855, 921, 952], "highest_polar_longitudinal_frequency_cm-1": 952}, "structure": {"cell": {"a": 10.098, "b": 5.859, "c": 15.001, "beta": 89.83}, "sites": [["K", "4e", 0, 0.0499, 0.25], ["K", "8f", 0.1714, 0.4793, 0.587], ["Na", "4a", 0, 0, 0], ["Se", "8f", 0.1633, 0.4853, 0.8636], ["O", "8f", 0.0837, 0.2452, 0.8845], ["O", "8f", 0.0853, 0.3046, 0.4158], ["O", "8f", 0.1708, 0.4567, 0.2574], ["O", "8f", 0.1865, 0.0327, 0.0933]], "relaxed_in": "r²SCAN", "starting_structure": "a measured one from the Crystallography Open Database"}, "ground_state": {"method": "r²SCAN", "program": "dft", "energy_above_hull_meV_per_atom": 0, "magnetic_order": "none"}, "notes_on_the_results": {"notes": ["Of the 4.18 that the ions add to the mean permittivity, 0.59 comes from the vibration at 129 cm⁻¹ (kinetic energy 73% K, 15% O and 11% Se), 0.57 from that at 133 cm⁻¹ (56% K, 33% O and 10% Se) and 0.49 from that at 62 cm⁻¹ (74% O and 25% K). The polar vibrations' mean frequency, weighted by what each adds and taken over inverse squares, is 116 cm⁻¹. That leaves out those under 62 cm⁻¹, which together add only 0.05.", "The lowest optical vibration's kinetic energy is 56% O, 31% K and 12% Se, and the highest one's 79% O and 21% Se.", "The structure's symmetry forbids piezoelectricity."]}, "run_times": {"this_property": ["r²SCAN DFPT Γ-point phonons, permittivity and Born charges with their ground state (28 atoms, 24 k-points, further k-points of its own for the field's response): 1.9 min on 16 vCPUs (Intel Xeon)."]}}